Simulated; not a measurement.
{"material": "amorphous SiO₂/largely crystalline HfO₂ with an oxide layer of 75% B and 25% Hg", "family": "dipole layers between amorphous silica and largely crystalline hafnia", "design": {"dopant": "Hg", "codopant": "B", "share": 75}, "added_cations_1e14_per_cm2": {"B": 5.44, "Hg": 1.81}, "method": "Learned potentials made this structure. NEP89 quenched the two films, and PET-MAD relaxed them, and then, with every mass set to 25 u, melted the middle of the stack at 5000 K, held it at 3200 K for 4.5 ps, cooled it to 1400 K in 9 ps and then to 100 K, and relaxed it. r²SCAN at 500 eV (PAW, Γ point, dipole correction) then relaxed it for up to 12 steps, towards 0.12 eV/Å. Atoms tagged 0 stayed where the potentials put them, and those tagged 2 moved as one body. The undoped stacks' and crystalline oxides' values were calculated beforehand in the DFT code, with the same PAW files. A threshold shift is the vacuum step of a blank, which is the same stack with a layer of HfO₂, less this stack's.", "check_against_measurements": "This method missed its check: for six elements, differences between mean shifts were 0.32 V off, where 0.25 was allowed and predicting no change gives 0.44. That supports a large change's direction, and not its size. The other quantities are unchecked. No measured shift was compared for B. No measured shift was compared for Hg.", "limits": "There is no silicon channel, gate metal or fixed charge, and the layer was put at the interface by hand. The potentials have no explicit long-range electrostatics. PET-MAD's energies favour large dipoles more than r²SCAN's do, so it probably exaggerates differences between layers. The slab's free faces can set its gap. The melt's height is fixed by an assumed volume for each oxide, which the added thickness mostly repeats.", "note": "This is one small glass. Its step scatters from glass to glass by 0.6 to 1.2 V, depending on the layer, so only the mean of many is a prediction. A state's shares are as the DFT code divides it among the atoms, and another division would give other shares.", "zero_of_the_shifts": "The blank only adds HfO₂ to HfO₂, which should shift nothing, yet its vacuum step lies 0.26 ± 0.05 V from that of the stack with no layer, for an unknown cause. So the zero of these shifts is unsure by about that much, and those from the blank were mostly more negative than the measured ones.", "threshold_shift_of_all_cells_V": {"mean": -0.563, "standard_error": 0.1, "cells": 96, "mean_from_the_stack_with_no_layer": -0.303}, "r2SCAN": {"vacuum_step_hafnia_less_silica_eV": -1.523, "slab_gap_eV": 3.47, "highest_filled_state_shares": {"O": 0.94, "Si": 0.0, "Hf": 0.06, "B": 0.0, "Hg": 0.0}, "lowest_empty_state_shares": {"O": 0.46, "Si": 0.02, "Hf": 0.13, "B": 0.05, "Hg": 0.34}, "threshold_shift_V": 0.547, "largest_force_left_eV_per_angstrom": 0.102, "dopants": {"B": {"effective_coordination_number": 2.95, "oxygen_bond_angstrom": 1.369, "share_of_its_oxygens_on_Si": 0.25, "share_of_its_oxygens_on_Hf": 0.62}, "Hg": {"effective_coordination_number": 2.06, "oxygen_bond_angstrom": 2.042, "share_of_its_oxygens_on_Si": 0.25, "share_of_its_oxygens_on_Hf": 0.5}}, "Si_O_Si_bridges": 42, "oxygens_on_one_Si": 12, "O_O_bonds": 0}, "structure_from_the_learned_potentials": {"cell_angstrom": [10.5, 10.5, 29.0], "elements": "O O O O O O Si O Si Si Si O O O O O Si Si Si O O O O O O Si Si Si O O O Si O O O O Si O O O O Si O O O O Si Si O O Si Si O O Si O O O O O Si Si Si Si O O O Si O O O Si O O Hf O O Hf O Hf O O O Hf O Hf O O O O Hf O Hf Hf Hf Hf O O O O O O Hf O O O Hf O Hf O O O O Hf O O Hf Hf O O O Hf O O Hf O Hf O O O Hf Hf O O O Hf Hf O O O O Hf O O O O O B Hg B O Hg B O B B O O O B O O O", "tags": "1011100110110100010100100110001000010111100100001000111100111110010101012111221222212211122121112112112221111211222212122112211221112212211122211111111111111111111", "positions_angstrom": [[7.925, 2.739, 9.834], [5.072, 6.774, 6.631], [5.634, 5.855, 9.93], [8.417, 4.133, 11.838], [9.44, 8.597, 11.846], [7.881, 7.636, 6.294], [1.552, 8.604, 6.637], [6.986, 7.641, 11.202], [4.063, 5.829, 9.912], [4.148, 9.952, 6.469], [7.24, 0.521, 13.073], [3.652, 4.637, 13.724], [2.979, 3.093, 6.538], [3.508, 1.554, 19.995], [3.766, 5.393, 8.361], [9.77, 1.144, 8.726], [4.413, 2.364, 6.77], [6.392, 7.95, 12.683], [8.202, 1.289, 9.13], [3.562, 7.318, 10.448], [1.189, 4.68, 8.12], [5.832, 3.13, 6.462], [0.548, 1.012, 15.09], [2.469, 7.542, 7.501], [9.342, 5.638, 5.573], [0.954, 6.024, 11.855], [3.03, 4.079, 12.312], [9.357, 4.074, 6.02], [6.7, 7.83, 8.486], [0.802, 9.751, 7.5], [0.882, 6.467, 10.271], [0.252, 5.694, 8.981], [4.373, 0.968, 5.922], [9.897, 6.681, 7.981], [2.63, 5.498, 6.038], [7.996, 5.678, 9.708], [3.447, 0.871, 8.923], [6.215, 1.526, 12.332], [0.252, 10.122, 10.272], [3.209, 2.507, 12.303], [10.055, 6.004, 12.697], [7.42, 2.819, 6.742], [1.883, 1.278, 8.74], [3.294, 9.327, 12.55], [0.444, 3.66, 5.932], [4.423, 2.023, 8.358], [1.805, 4.212, 6.664], [0.62, 0.262, 8.739], [7.113, 0.515, 17.083], [3.784, 10.035, 8.062], [9.432, 7.019, 6.441], [6.34, 7.835, 6.908], [6.436, 9.57, 12.851], [10.039, 4.429, 9.767], [6.875, 6.828, 9.799], [2.035, 7.069, 12.515], [8.34, 2.939, 5.334], [7.462, 1.465, 7.675], [4.856, 7.373, 12.723], [3.837, 0.491, 10.415], [2.972, 4.749, 15.199], [9.146, 4.68, 13.154], [3.428, 7.749, 12.02], [3.541, 6.37, 7.086], [8.438, 3.956, 7.418], [8.059, 10.461, 10.075], [2.795, 9.296, 5.764], [8.524, 4.209, 10.23], [5.598, 9.187, 6.344], [8.758, 0.484, 12.437], [0.24, 7.899, 5.897], [9.309, 10.045, 11.136], [7.717, 3.099, 21.648], [0.244, 8.303, 15.744], [6.269, 3.378, 19.555], [7.124, 7.375, 14.024], [7.717, 10.1, 21.649], [3.878, 1.345, 22.145], [4.339, 8.071, 20.053], [1.213, 6.594, 23.24], [7.761, 1.347, 23.605], [10.245, 6.596, 21.846], [10.244, 3.096, 21.848], [10.132, 2.84, 19.164], [2.508, 4.845, 23.616], [1.214, 3.094, 23.241], [3.135, 8.753, 14.91], [2.634, 8.127, 17.121], [9.816, 8.312, 20.208], [7.76, 4.847, 23.604], [6.468, 3.094, 23.235], [1.067, 1.462, 20.018], [9.131, 4.845, 22.133], [0.428, 6.645, 19.778], [8.39, 5.417, 17.718], [7.601, 0.031, 19.017], [0.067, 1.345, 23.661], [1.64, 8.363, 19.318], [9.779, 6.841, 18.102], [5.321, 1.344, 23.666], [7.122, 0.881, 14.673], [6.38, 1.455, 19.659], [1.214, 10.094, 23.241], [0.066, 4.846, 23.662], [2.467, 6.598, 21.659], [4.947, 3.117, 18.028], [0.791, 6.492, 16.621], [9.937, 4.842, 19.93], [4.338, 0.955, 12.237], [10.243, 10.094, 21.85], [9.974, 3.572, 13.957], [1.985, 3.209, 18.937], [4.992, 10.095, 21.853], [6.467, 6.594, 23.234], [2.508, 1.348, 23.618], [5.32, 8.344, 23.666], [10.433, 10.274, 16.446], [9.131, 1.345, 22.133], [9.138, 1.234, 20.011], [2.466, 3.099, 21.658], [7.718, 6.599, 21.648], [6.01, 7.182, 19.965], [7.533, 6.266, 16.145], [2.508, 8.347, 23.615], [3.88, 8.344, 22.144], [9.52, 10.019, 18.272], [0.372, 10.035, 19.736], [5.32, 4.844, 23.666], [7.76, 8.346, 23.603], [3.695, 4.706, 10.985], [3.405, 4.518, 18.311], [0.361, 2.919, 15.584], [0.066, 8.344, 23.663], [4.992, 3.095, 21.853], [1.729, 5.794, 15.076], [6.468, 10.094, 23.235], [9.131, 8.345, 22.133], [7.976, 5.184, 14.137], [8.122, 3.482, 18.57], [1.594, 10.139, 17.89], [4.992, 6.594, 21.852], [3.878, 4.844, 22.145], [2.466, 10.101, 21.659], [4.456, 4.849, 19.958], [3.878, 5.188, 16.465], [10.276, 2.03, 17.359], [8.654, 9.93, 15.662], [7.513, 6.28, 14.785], [10.026, 8.475, 13.779], [7.595, 0.268, 15.818], [7.011, 8.683, 19.286], [4.596, 1.19, 17.347], [3.412, 8.961, 16.244], [1.757, 5.865, 18.333], [2.313, 2.1, 19.783], [3.444, 9.665, 13.943], [3.904, 0.393, 14.132], [2.281, 3.343, 15.683], [6.746, 5.597, 18.924], [2.079, 8.875, 18.136], [10.108, 4.752, 16.64], [1.483, 4.519, 12.136], [4.3, 9.772, 16.789]]}, "structure_after_r2SCAN": {"cell_angstrom": [10.5, 10.5, 29.0], "elements": "O O O O O O Si O Si Si Si O O O O O Si Si Si O O O O O O Si Si Si O O O Si O O O O Si O O O O Si O O O O Si Si O O Si Si O O Si O O O O O Si Si Si Si O O O Si O O O Si O O Hf O O Hf O Hf O O O Hf O Hf O O O O Hf O Hf Hf Hf Hf O O O O O O Hf O O O Hf O Hf O O O O Hf O O Hf Hf O O O Hf O O Hf O Hf O O O Hf Hf O O O Hf Hf O O O O Hf O O O O O B Hg B O Hg B O B B O O O B O O O", "tags": "1011100110110100010100100110001000010111100100001000111100111110010101012111221222212211122121112112112221111211222212122112211221112212211122211111111111111111111", "positions_angstrom": [[7.94, 2.733, 9.832], [5.072, 6.774, 6.631], [5.641, 5.853, 9.949], [8.34, 4.202, 11.804], [9.384, 8.619, 11.785], [7.881, 7.636, 6.294], [1.552, 8.604, 6.637], [7.024, 7.654, 11.141], [4.074, 5.841, 9.893], [4.148, 9.952, 6.469], [7.217, 0.612, 12.877], [3.652, 4.712, 13.642], [2.979, 3.093, 6.538], [3.28, 1.712, 19.653], [3.766, 5.393, 8.361], [9.77, 1.144, 8.726], [4.413, 2.364, 6.77], [6.389, 8.033, 12.577], [8.202, 1.289, 9.13], [3.563, 7.337, 10.382], [1.189, 4.68, 8.12], [5.832, 3.13, 6.462], [0.789, 1.226, 14.931], [2.469, 7.542, 7.501], [9.342, 5.638, 5.573], [0.971, 6.043, 11.816], [3.027, 4.093, 12.258], [9.357, 4.074, 6.02], [6.7, 7.83, 8.486], [0.802, 9.751, 7.5], [0.906, 6.488, 10.236], [0.252, 5.694, 8.981], [4.373, 0.968, 5.922], [9.897, 6.681, 7.981], [2.63, 5.498, 6.038], [7.982, 5.659, 9.616], [3.447, 0.871, 8.923], [6.208, 1.613, 12.111], [0.259, 10.114, 10.253], [3.205, 2.523, 12.307], [10.053, 6.048, 12.611], [7.42, 2.819, 6.742], [1.883, 1.278, 8.74], [3.284, 9.363, 12.463], [0.444, 3.66, 5.932], [4.423, 2.023, 8.358], [1.805, 4.212, 6.664], [0.62, 0.262, 8.739], [7.024, 0.487, 16.815], [3.784, 10.035, 8.062], [9.432, 7.019, 6.441], [6.34, 7.835, 6.908], [6.391, 9.666, 12.654], [10.041, 4.443, 9.79], [6.882, 6.816, 9.77], [2.06, 7.088, 12.459], [8.34, 2.939, 5.334], [7.462, 1.465, 7.675], [4.868, 7.428, 12.634], [3.818, 0.487, 10.408], [2.966, 4.957, 15.083], [9.112, 4.764, 13.088], [3.433, 7.788, 11.947], [3.541, 6.37, 7.086], [8.438, 3.956, 7.418], [8.044, 10.425, 10.009], [2.795, 9.296, 5.764], [8.511, 4.219, 10.202], [5.598, 9.187, 6.344], [8.76, 0.554, 12.317], [0.24, 7.899, 5.897], [9.3, 10.056, 11.068], [7.428, 3.227, 21.297], [0.276, 8.476, 15.578], [6.121, 3.445, 19.2], [7.132, 7.526, 13.923], [7.428, 10.228, 21.298], [3.59, 1.474, 21.794], [4.106, 8.223, 19.72], [0.924, 6.723, 22.89], [7.472, 1.476, 23.254], [9.956, 6.725, 21.496], [9.955, 3.224, 21.498], [9.931, 2.951, 18.848], [2.219, 4.973, 23.266], [0.925, 3.223, 22.89], [3.209, 8.704, 14.783], [2.582, 8.171, 16.966], [9.654, 8.436, 19.902], [7.472, 4.975, 23.253], [6.179, 3.222, 22.884], [0.844, 1.576, 19.73], [8.842, 4.974, 21.782], [0.295, 6.764, 19.521], [8.33, 5.514, 17.569], [7.472, 0.048, 18.739], [-0.222, 1.473, 23.31], [1.498, 8.448, 19.092], [9.714, 7.001, 17.813], [5.032, 1.472, 23.315], [7.015, 0.98, 14.456], [6.231, 1.513, 19.272], [0.925, 10.222, 22.89], [-0.222, 4.974, 23.312], [2.178, 6.727, 21.308], [4.805, 3.191, 17.663], [0.728, 6.631, 16.435], [9.649, 4.998, 19.574], [4.351, 0.983, 12.198], [9.954, 10.223, 21.499], [9.939, 3.639, 13.868], [1.709, 3.331, 18.63], [4.703, 10.223, 21.502], [6.178, 6.722, 22.883], [2.219, 1.476, 23.267], [5.031, 8.472, 23.315], [10.472, 10.512, 16.23], [8.842, 1.474, 21.782], [8.908, 1.376, 19.695], [2.177, 3.228, 21.307], [7.429, 6.727, 21.297], [5.728, 7.225, 19.612], [7.465, 6.436, 16.042], [2.22, 8.476, 23.264], [3.591, 8.473, 21.793], [9.449, 10.15, 18.002], [0.269, 10.12, 19.481], [5.032, 4.973, 23.315], [7.471, 8.475, 23.252], [3.693, 4.696, 10.932], [3.234, 4.544, 17.938], [0.445, 3.095, 15.457], [-0.223, 8.472, 23.312], [4.703, 3.223, 21.502], [1.57, 5.778, 14.871], [6.179, 10.222, 22.884], [8.842, 8.473, 21.782], [7.977, 5.328, 14.072], [7.969, 3.528, 18.23], [1.584, 10.235, 17.688], [4.703, 6.722, 21.501], [3.59, 4.973, 21.794], [2.177, 10.229, 21.308], [4.222, 4.973, 19.602], [3.835, 5.579, 16.289], [10.152, 2.086, 17.056], [8.74, 10.222, 15.356], [7.492, 6.434, 14.692], [10.06, 8.564, 13.665], [7.57, 0.382, 15.567], [6.847, 8.688, 19.022], [4.501, 1.22, 17.08], [3.439, 8.942, 16.122], [1.638, 5.96, 18.12], [2.065, 2.234, 19.457], [3.472, 9.662, 13.855], [3.918, 0.389, 14.085], [2.396, 3.581, 15.829], [6.608, 5.603, 18.697], [2.031, 8.96, 17.948], [10.048, 4.806, 16.539], [1.484, 4.533, 12.089], [4.321, 9.743, 16.689]]}, "run_times": ["melt and quench of 2 cells with the learned potential PET-MAD, 64 runs (163 atoms): 2,008 to 6,392 s each on 4 vCPUs (AMD EPYC, Intel Xeon).", "r²SCAN relaxation, 120 runs (163 atoms): 135 to 1,587 s each on 16 vCPUs (AMD EPYC, Intel Xeon).", "HSE06 single point, 3 runs (163 atoms): 745 to 1,022 s each on 16 vCPUs (Intel Xeon)."]}